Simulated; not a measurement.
{"formula": "Rb3KBr4", "space_group": "Pm-3m", "property": "effective masses", "method": {"name": "r²SCAN+rVV10 without spin–orbit coupling or phonons, as the bare bands' conductivity masses, averaged over each edge's carriers at 300 K", "program": "The DFT code and BoltzTraP2 26.3.1", "known_error": "We have no test on bands as narrow as its holes', whose masses depend strongly on the functional, and whose real carriers often hop as small polarons, while in our tests the electrons' masses of 12 semiconductors were 8% off HSE06's."}, "notes": ["The distance to the next band is the least at one k-point, among the states within 0.1 eV of the edge.", "Spin–orbit coupling splits a degenerate valence top, and in our tests on nine cubic crystals made the holes' density-of-states mass 1.8 times lighter.", "The remaining notes are on the crystal's structure and ground state.", "The gap of a halide in r²SCAN+rVV10 is typically 25 to 35% too narrow, by our tests."], "structure": {"cell": {"a": 6.781}, "sites": [["Rb", "3c", 0, 0.5, 0.5], ["K", "1a", 0, 0, 0], ["Br", "1b", 0.5, 0.5, 0.5], ["Br", "3d", 0.5, 0, 0]], "relaxed_in": "r²SCAN+rVV10", "starting_structure": "a calculated one from the Open Quantum Materials Database"}, "values": {"electron_mass_mₑ": 0.39, "electron_density_of_states_mass_mₑ": 0.38, "effective_density_of_conduction_states_at_300_K_per_cm3": 5.9e+18, "conduction_bottom_at": "Γ", "distance_to_the_next_conduction_band_eV": 1.08, "hole_mass_mₑ": 3.0, "hole_density_of_states_mass_mₑ": 6.5, "effective_density_of_valence_states_at_300_K_per_cm3": 4.2e+20, "valence_top_at": "Γ", "distance_to_the_next_valence_band_eV": 0.0}, "ground_state": {"method": "r²SCAN+rVV10", "program": "dft", "energy_above_hull_meV_per_atom": 9, "magnetic_order": "none"}, "notes_on_the_results": {"notes": ["Three bands meet at the valence top, to within 5 meV.", "The remaining notes are on the crystal's structure and ground state.", "The crystal's relaxation began in space group Pm with 8 atoms in the primitive cell, and ended within 0.03 Å of the higher symmetry of space group Pm-3m."]}, "run_times": {"this_property": ["r²SCAN+rVV10 single point with band energies, 5 runs (8 atoms, 36 k-points): from 12 s (bands at 270 k-points) to 28 s (bands at 320 k-points) on 16 vCPUs (Intel Xeon), summing to 92 s.", "r²SCAN+rVV10 single point with band energies, 2 runs (8 atoms, 36 k-points): 11 s (bands at 1 k-point) and 23 s (bands at 46 k-points) on 4 vCPUs (Intel Xeon).", "BoltzTraP2, band interpolation and Boltzmann transport (8 atoms, 10 bands, 611 irreducible k-points): 22 s on 4 vCPUs (Intel Xeon).", "Together these used 28 vCPU-minutes."]}}